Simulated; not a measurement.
{"material": "amorphous Sb₃₇Ge₂₇Te₃₆", "nominal_atomic_percent": {"Ge": 27.0, "Sb": 37.0, "Te": 36.0}, "how_its_cells_were_made": "A learned potential (a NEP) cooled 6 melts of about 100 atoms (starting temperature 1200 K) at 0.7 K/ps, under 0.3 GPa, and another, PET-MAD, annealed them. VASP, in r²SCAN+rVV10 without spin, then relaxed each glass's atoms and volume at 0 K. The melts were cooled under a load, which was chosen to bring six trial glasses near their measured densities. So fast a quench leaves more disorder than a real glass has, and the composition may really crystallise or unmix.", "cell": "Number 1 of 6. One cell's values scatter about the glass's.", "atoms_in_the_cell": {"Ge": 26, "Sb": 36, "Te": 35}, "structure": {"method": "A learned potential's quench, last relaxed in r²SCAN+rVV10 by our DFT code.", "cubic_cell_side_angstrom": 14.41, "positions_angstrom": {"Ge": [[10.23, 0.09, 2.47], [13.89, 9.41, 14.05], [11.07, 0.83, 11.15], [14.32, 6.6, 10.73], [3.47, 11.95, 12.42], [10.54, 5.93, 4.24], [13.76, 6.6, 2.36], [11.65, 3.7, 4.47], [4.32, 8.89, 4.05], [13.98, 12.86, 11.88], [10.95, 12.89, 10.17], [0.73, 11.41, 2.75], [12.11, 6.22, 11.7], [13.34, 2.79, 6.13], [3.42, 4.59, 0.48], [8.43, 6.3, 10.78], [3.75, 13.01, 5.0], [6.85, 5.44, 14.29], [5.06, 8.46, 11.67], [8.85, 12.3, 9.07], [0.84, 0.3, 0.55], [10.78, 3.75, 0.46], [7.21, 7.81, 6.89], [5.31, 0.51, 1.94], [8.93, 6.06, 6.12], [9.31, 1.7, 0.68]], "Sb": [[1.6, 7.53, 12.61], [8.41, 11.58, 5.14], [11.19, 12.1, 4.57], [11.79, 3.61, 12.23], [6.21, 4.63, 3.98], [8.55, 13.89, 6.94], [2.83, 13.72, 9.92], [3.89, 1.33, 11.73], [1.94, 1.65, 8.37], [5.39, 13.7, 8.59], [11.87, 10.34, 6.77], [10.9, 5.82, 7.98], [13.17, 6.92, 6.61], [11.4, 14.35, 6.51], [12.51, 3.29, 8.76], [1.74, 8.38, 5.1], [10.57, 7.74, 10.09], [0.79, 1.29, 4.63], [0.71, 4.76, 6.64], [0.33, 2.85, 12.3], [3.57, 6.22, 10.87], [3.89, 3.05, 4.77], [7.74, 3.67, 6.32], [2.4, 7.82, 7.94], [6.51, 10.98, 1.12], [14.17, 8.5, 8.85], [6.1, 1.79, 9.82], [3.14, 10.53, 8.59], [1.22, 4.39, 10.02], [1.53, 13.66, 6.47], [5.78, 9.81, 9.45], [10.57, 12.72, 0.04], [6.71, 12.21, 10.7], [12.86, 12.61, 8.34], [11.85, 8.2, 3.82], [10.03, 8.45, 1.49]], "Te": [[4.91, 4.34, 12.66], [5.12, 14.0, 13.59], [1.62, 10.12, 11.04], [8.66, 4.01, 11.91], [12.3, 10.77, 1.48], [4.98, 6.7, 5.64], [12.27, 7.16, 14.13], [13.83, 0.97, 10.04], [12.76, 3.22, 2.15], [4.31, 3.27, 8.2], [7.39, 7.76, 12.72], [1.47, 5.55, 4.0], [9.98, 1.99, 8.9], [4.8, 6.56, 1.47], [3.11, 2.38, 2.02], [11.7, 11.2, 12.07], [0.93, 5.08, 14.32], [13.89, 13.96, 2.81], [3.29, 12.5, 2.49], [6.68, 5.99, 8.88], [9.2, 9.96, 7.86], [9.22, 5.56, 1.94], [9.51, 2.15, 4.52], [6.9, 2.66, 1.22], [5.49, 0.65, 4.97], [4.28, 9.76, 13.89], [8.56, 10.8, 13.64], [5.02, 10.84, 5.94], [8.83, 0.47, 12.77], [7.87, 13.29, 2.75], [7.31, 8.77, 2.76], [1.12, 8.6, 1.73], [0.49, 11.04, 5.45], [1.22, 12.15, 13.98], [12.83, 0.26, 13.66]]}}, "density": {"method": "The volume that VASP's r²SCAN+rVV10 gave after the learned potential's quench.", "known_error": "It was about 4% under the measured density in 32 chalcogenide glasses and films.", "g_per_cm3": 5.96}, "thermal_conductivity": {"method": "Calculated by the harmonic theory of Allen and Feldman, in r²SCAN+rVV10 without spin, by our plane-wave PAW DFT code. That relaxed the cell's atoms again at its volume, to 0.003 eV/Å, and found its force constants by perturbation theory, at 300 eV and Γ. They were interpolated to 4×4×4 wavevectors. The long-ranged forces of the Born charges are left out in this cell, where the filled and empty levels at that k-point, which may be a defect's, lie within 0.5 eV, and the levels there are smeared by 0.05 eV. A mode's diffusivity sums its couplings to the others by the heat flux, and we gave that sum's delta function a Gaussian's standard deviation of 0.32 meV, which is four spacings of the lower half of the modes. The modes have Bose–Einstein statistics, and the structure is frozen at every temperature. Anharmonicity, the long free paths of sound waves, any electrons' heat and a film's interfaces are left out.", "known_error": "It usually reads low, and it failed its check on changes. For about 35 chalcogenide glasses and films at room temperature, it gave a median of about 0.75 of the measured value, and 0.6 to 1.15 for eight in ten. Most bulk selenides read about 0.7, as did Ge₂Sb₂Te₅, the best-measured film, while one laboratory's films and two Te-rich glasses mostly read high. It followed the changes among bulk Ge–Ga–Se glasses, but among like tellurides it did worse than assuming none. Other temperatures are unchecked, and many such glasses soften or crystallise below 600 K.", "at_300_k_w_per_m_k": 0.185, "along_x_y_and_z_at_300_k_w_per_m_k": [0.18, 0.184, 0.19], "by_temperature_w_per_m_k": {"100 K": 0.172, "150 K": 0.18, "200 K": 0.182, "250 K": 0.184, "300 K": 0.185, "400 K": 0.185, "500 K": 0.186, "600 K": 0.186}}, "run_times": ["r²SCAN+rVV10 relaxation, perturbation theory and Allen–Feldman sums in our DFT code (97 atoms): 841 s on 16 vCPUs (AMD EPYC)."]}